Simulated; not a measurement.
{"property": "how strain changes a point defect's energies", "host": "bcc Mo", "formula": "Mo", "defect": "Sn on a site of Mo", "symbol": "Sn_Mo", "method": "Plane-wave PAW DFT, in a supercell of 128 sites with 6×6×6 k-points, Methfessel–Paxton smearing of 0.2 eV and the defect's own symmetry, at 0 K and without vibrations, dispersion or spin–orbit coupling. It started on that site and was rattled and relaxed, and no other site was searched. PBEsol relaxed the atoms to 0.005 eV/Å without strain, and to 0.01 at each strain of the series. r²SCAN and RPBE each moved the atoms again, without strain. Each method has its own lattice and elastic constants, and its cutoff's middle is 390 eV in PBEsol, 450 eV in r²SCAN and 390 eV in RPBE. Each relaxed cell was searched for lower electronic states of that symmetry. A strained one starts from the unstrained structure and magnetic order, so another form may come lower under strain. Dipoles come from the stress less the perfect supercell's, averaged over the defect's own symmetry.", "known_error": "On about 4×4×4 k-points the main method (PBEsol, or RPBE in Fe, Co and Ni) missed 63 measured volumes of solutes and vacancies in elemental metals by just over 25% of their mean size on average, with every clear sign right, which narrowly fails a mark that was set beforehand. It was worst in iron and for both vacancies that were checked, whose contractions came out about twice the measured ones. No compound was checked. The series' departures from straight lines depend on the k-mesh, and are unsure.", "definitions": "Strain and stress are positive in tension. The conventional cell's a lies along x and its b in the plane of x and y, and tensors are listed as xx, yy, zz, yz, xz and xy. The elastic dipole is minus the formation energy's slope in the strain, with the atoms' chemical potentials fixed. The relaxation volume is that energy's slope in the pressure, where 1 Å³ is 6.24 meV/GPa. It's the crystal's change of volume at a fixed number of sites. An atom's listed neighbours are only its nearest, and may leave out bonds that are over about a tenth longer. Under biaxial strain the crystal is a film on the named plane with a free face, and under uniaxial stress a bar along the named direction with free sides, both by linear elasticity.", "notes": [], "host_crystal": {"space_group": "Im-3m", "a_b_c_Å": {"PBEsol": [3.13, 3.13, 3.13], "r²SCAN": [3.151, 3.151, 3.151], "RPBE": [3.175, 3.175, 3.175]}, "volume_per_atom_Å3": {"PBEsol": 15.33, "r²SCAN": 15.64, "RPBE": 16.0}, "bulk_modulus_GPa": {"PBEsol": 280, "r²SCAN": 272, "RPBE": 249}, "elastic_constants_in_PBEsol_GPa": {"C11": 498, "C12": 171, "C44": 106}}, "structure_in_PBEsol": {"point_group_within_0.04_Å": "m-3m", "in_words": "One Sn has 8 Mo at 2.78 Å, and lies on a site of Mo, which in the perfect crystal has 8 neighbours at a mean 2.71 Å.", "nearest_atoms_Å": ["Sn 0.00 0.00 0.00", "Mo 1.61 1.61 -1.61", "Mo -1.61 -1.61 1.61", "Mo -1.61 -1.61 -1.61", "Mo -1.61 1.61 -1.61", "Mo 1.61 1.61 1.61", "Mo 1.61 -1.61 -1.61", "Mo 1.61 -1.61 1.61", "Mo -1.61 1.61 1.61"]}, "Bader_charges_and_volumes_in_PBEsol": "Sn -0.13 e and 16.9 Å³", "elastic_dipole_eV": {"PBEsol": [6.6, 6.6, 6.6, 0.0, 0.0, 0.0], "r²SCAN": [6.6, 6.6, 6.6, 0.0, 0.0, 0.0], "RPBE": [6.7, 6.7, 6.7, 0.0, 0.0, 0.0]}, "relaxation_volume_Å3": {"PBEsol": 3.8, "r²SCAN": 3.9, "RPBE": 4.3}, "slopes_of_the_formation_energy": {"meV_per_%_of_biaxial_strain": {"(1 1 0)": {"PBEsol": -72, "r²SCAN": -73, "RPBE": -75}}, "meV_per_%_of_strain_under_uniaxial_stress": {"[1 0 0]": {"PBEsol": -32, "r²SCAN": -33, "RPBE": -33}}}, "agreement_of_the_methods": "Each of the defect's volumes and slopes has 3 methods. Of the 3 that aren't close to zero, they agree on every sign, and their range is a median 4% of the largest size.", "series_in_PBEsol": {"hydrostatic_pressure": {"volume_change_%": [-1.5, 0.0, 1.5], "pressure_GPa": [4.34, 0.0, -4.06], "defect": {"change_in_formation_energy_meV": [99, 0, -100], "mean_distance_from_Sn_to_its_8_nearest_Mo_Å": [2.767, 2.783, 2.799]}}, "biaxial_strain_on_(1 1 0)": {"strain_%": [-2.0, -1.0, 0.0, 1.0, 2.0], "stress_GPa": [-10.17, -4.84, 0.0, 4.36, 8.28], "volume_change_per_unit_strain": 1.09, "defect": {"change_in_formation_energy_meV": [149, 74, 0, -71, -141], "mean_distance_from_Sn_to_its_8_nearest_Mo_Å": [2.761, 2.772, 2.783, 2.795, 2.807]}}, "uniaxial_stress_along_[1 0 0]": {"strain_%": [-1.0, 0.0, 1.0], "stress_GPa": [-4.2, 0.0, 4.0], "volume_change_per_unit_strain": 0.49, "defect": {"change_in_formation_energy_meV": [27, 0, -37], "mean_distance_from_Sn_to_its_8_nearest_Mo_Å": [2.778, 2.783, 2.788]}}}, "run_times": ["PBEsol relaxation, in the DFT code (128 atoms): 57 s on 32 vCPUs (AMD EPYC).", "PBEsol relaxation and search for lower states of the perfect supercell, in the DFT code (128 atoms): 113 s on 32 vCPUs (AMD EPYC).", "PBEsol relaxation and search for lower states, in the DFT code (128 atoms): 553 s on 32 vCPUs (AMD EPYC).", "PBEsol relaxations and searches for lower states under strain of the perfect supercell, in the DFT code, 3 runs (128 atoms): 189 to 1,262 s each on 32 vCPUs (AMD EPYC).", "PBEsol relaxations and searches for lower states under strain, in the DFT code, 3 runs (128 atoms): 833 to 3,201 s each on 32 vCPUs (AMD EPYC).", "r²SCAN relaxation and search for lower states of the perfect supercell, in the DFT code (128 atoms): 97 s on 32 vCPUs (AMD EPYC).", "r²SCAN relaxation and search for lower states, in the DFT code (128 atoms): 355 s on 32 vCPUs (AMD EPYC).", "RPBE relaxation and search for lower states of the perfect supercell, in the DFT code (128 atoms): 63 s on 32 vCPUs (AMD EPYC).", "RPBE relaxation and search for lower states, in the DFT code (128 atoms): 295 s on 32 vCPUs (AMD EPYC)."]}